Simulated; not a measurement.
{"formula": "Ba4H4ICl3", "space_group": "P4mm", "property": "band gap", "method": {"name": "HSE06, without phonons or spin–orbit coupling, but for the values that name the coupling", "program": "dft"}, "notes": ["The change that spin–orbit coupling makes to the gap is from HSE06 made self-consistent with it."], "values": {"band_gap_eV": 4.14, "gap_type": "direct", "valence_top_at": "Γ", "conduction_bottom_at": "Γ", "least_direct_gap_eV": 4.14, "band_gap_with_spin_orbit_eV": 4.1, "least_direct_gap_with_spin_orbit_eV": 4.1}, "structure": {"cell": {"a": 4.435, "c": 15.034}, "sites": [["Ba", "1a", 0, 0, 0], ["Ba", "1a", 0, 0, 0.4687], ["Ba", "1b", 0.5, 0.5, 0.1928], ["Ba", "1b", 0.5, 0.5, 0.663], ["H", "2c", 0.5, 0, 0.0994], ["H", "2c", 0.5, 0, 0.5696], ["I", "1a", 0, 0, 0.764], ["Cl", "1a", 0, 0, 0.261], ["Cl", "1b", 0.5, 0.5, 0.4091], ["Cl", "1b", 0.5, 0.5, 0.9372]], "relaxed_in": "r²SCAN+rVV10", "starting_structure": "a calculated one, made by putting other elements into a structure from the Materials Project or the Crystallography Open Database and relaxing it with the learned potential PET-OMat"}, "ground_state": {"method": "r²SCAN+rVV10", "program": "dft", "energy_above_hull_meV_per_atom": 19, "band_gap_eV": 3.45, "band_gap_with_spin_orbit_eV": 3.42, "magnetic_order": "none"}, "notes_on_the_results": {"on_the_method": {"known_error": "In our tests on ten ionic halides to which it gave 4 to 6 eV, HSE06 was 1.1 to 2.6 eV narrower than the measured band gap."}}, "run_times": {"this_property": ["HSE06 single point with band energies (12 atoms, 18 k-points, bands at 5 k-points): 22 s on 16 vCPUs (Intel Xeon).", "HSE06 single point (12 atoms, 16 k-points): 15 s on 16 vCPUs (Intel Xeon).", "HSE06+SOC single point (12 atoms, 16 k-points): 35 s on 16 vCPUs (AMD EPYC).", "Together these used 19 vCPU-minutes."]}}